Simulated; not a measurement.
{"formula": "RbZn2(BO3)Br2", "space_group": "R32", "property": "lattice thermal conductivity", "of": {"temperature_K": 600}, "method": {"name": "the phonons' Boltzmann equation with three-phonon, four-phonon and isotope scattering, and wave-like tunnelling between branches, on forces from r²SCAN", "program": "The DFT code, phono3py 4.13 and FourPhonon 1.3, with our own scripts for the force constants", "known_error": "In our tests near 300 K, some in PBEsol, crystals that were too anharmonic for this method or had imaginary modes came out at 0.3 to 4 times the measured value."}, "notes": ["The crystal is taken as perfectly ordered, and any mixing of its elements on one kind of site, as in a solid solution, would usually lower the conductivity, and greatly if their masses differ widely.", "Wavevectors q are in the reciprocal axes of the conventional cell.", "The remaining notes are on the crystal's structure and ground state.", "The gap in r²SCAN is typically 20 to 30% too narrow, by our tests."], "caution": "Some of these results are doubtful; see the notes after them.", "values": {"conductivity_W_per_m_K": null}, "structure": {"cell": {"a": 4.986, "c": 29.466}, "sites": [["Rb", "3a", 0, 0, 0], ["Zn", "6c", 0, 0, 0.1902], ["B", "3b", 0, 0, 0.5], ["O", "9e", 0.2759, 0, 0.5], ["Br", "6c", 0, 0, 0.2717]], "relaxed_in": "r²SCAN", "starting_structure": "a calculated one from the Open Quantum Materials Database"}, "ground_state": {"method": "r²SCAN", "program": "dft", "energy_above_hull_meV_per_atom": 0, "magnetic_order": "none"}, "notes_on_the_results": {"notes": ["The conductivity isn't settled, since the calculation gives its phonons a mean width of 12.6% of their frequencies, which is too wide for the method, whose limit is 8%. That width may be the method's error, since the crystal has stiff bonds, with phonons up to 1326 cm⁻¹, and where such bonds swing, as in a molecular ion, this method can overstate four-phonon scattering. Without four-phonon scattering, whose calculated rates are unsure once they are so high, the mean width would be 5.3%. The fitted force constants give no imaginary phonon.", "The solution itself came to 0.51 W/(m K), as a mean over directions. That and the figures below may be far off, and count as no values. In our tests, crystals that were too anharmonic mostly came out at 0.4 to 0.9 times their measured conductivities, but CuI at 4 times. The force constants were fitted to the forces in 158 randomly displaced supercells, with Born charges found by perturbation theory with r²SCAN.", "By direction, the solution came to 0.60 W/(m K) in the plane of a and b, and 0.35 along c.", "The heat capacity is 1.60 MJ/(m³ K). In displacements as large as classical thermal motion's, the cubic forces are 25% of the harmonic ones. The strongest bonds set that figure, which says little of a loosely held atom. Over all the modes, most of which carry little heat, the phonons' widths are on average 12.6% of their frequencies, and would be 5.3% without four-phonon scattering. Four-phonon collisions make 51% of the scattering of those that carry the heat.", "Half of the heat is carried by phonons below 52 cm⁻¹, and nine tenths below 169, in a spectrum that reaches 1326 and whose widest gap runs from 971 to 1254. Half is carried by free paths of over 1.3 nm, in modes that hold 6.0% of the heat capacity. Half is carried by phonons that are faster than 1.5 km/s, and half by those that live longer than 0.85 ps. These medians follow whichever modes still carry the heat, so more scattering can raise them.", "By frequency, in steps of 25 cm⁻¹ from zero, the shares of the heat are 19, 27, 16, 10, 5, 8, 5, 3, 1 and 1%, with 5% above 250. By branch, counted from the lowest at each wavevector, the first 6 carry 11, 13, 16, 7, 8 and 7%, and the other 21 together 38%.", "These are the 8 modes with the largest shares of the heat on this mesh of 1,089 wavevectors, each with its number of equivalent wavevectors, its frequency, speed and lifetime, and their joint share: branch 3 at q = (0, 0, 1/3), ×2, 12 cm⁻¹, 3.1 km/s, 12 ps, 1.6%; branch 1 at q = (1/11, 0, 0), ×6, 9 cm⁻¹, 1.4 km/s, 9.8 ps, 1.6%; branch 1 at q = (1/11, 0, 1/3), ×6, 11 cm⁻¹, 1.2 km/s, 11 ps, 1.2%; branch 1 at q = (0, 0, 1/3), ×2, 5 cm⁻¹, 1.6 km/s, 31 ps, 1.1%; branch 2 at q = (1/11, 0, 0), ×6, 15 cm⁻¹, 1.3 km/s, 7.1 ps, 1.0%; branch 6 at q = (2/11, 1/11, 1/3), ×12, 75 cm⁻¹, 2.7 km/s, 1.3 ps, 0.9%; branch 1 at q = (0, 1/11, 1/3), ×6, 13 cm⁻¹, 1.4 km/s, 6.1 ps, 0.9%; branch 3 at q = (0, 1/11, 4/3), ×6, 36 cm⁻¹, 2.8 km/s, 2.4 ps, 0.9%. The modes nearest Γ also stand for the longer waves that the mesh misses, so their shares, and those of the lowest frequencies, depend on the mesh. The four-phonon rates are sampled at random, so the lifetime and share of a mode that is scattered mostly that way can be far off.", "It would be 63% higher without four-phonon scattering, the same with one isotope of each element, and the same by relaxation times, which treat every collision as resisting the flow. Tunnelling between modes gives 50% of it, or 0.25 W/(m K), which is left out of the shares of the heat above. In grains of 100 nm, whose walls scatter every phonon, it is 0.51 W/(m K), or 100% as much. That includes 0.26 W/(m K) of tunnelling, which was calculated again with the walls' scattering added to the modes' widths. Of the heat in those grains, tunnelling aside, half is carried below 54 cm⁻¹ and nine tenths below 177, and the lowest three branches carry 40%. With tunnelling, the conductivity within such a grain is 0.59 W/(m K) along a, 0.59 along b and 0.33 along c. Tunnelling isn't calculated again for the mean values without four-phonon scattering and with one isotope of each element, but is held at 0.25 W/(m K).", "By the fitted force constants, the lowest optical mode at Γ is 32 cm⁻¹, moving the atoms mostly perpendicular to c, with 36% of its kinetic energy on Zn, 25% on Br, 19% on Rb and 17% on O; and the lowest mode of the waves that double the cell, at q = (1/2, 0, 1/2), is 19 cm⁻¹, moving the atoms mostly perpendicular to c, with 63% of its kinetic energy on Br and 35% on Rb. Under 40 cm⁻¹ the fit can be off by tens of cm⁻¹, and can hide a weak instability. A mode can be low because its atoms are heavy, so these shares needn't show which atom is held most loosely.", "At 600 K its phonons are strongly damped. Heat then also shifts their frequencies, which is left out, and can change the value by a third or more. The widths and the four-phonon share may be too high, and the conductivity too low, since the crystal has stiff bonds, with phonons up to 1326 cm⁻¹, and where such bonds swing, as in a molecular ion, this method can overstate four-phonon scattering.", "A separate calculation of its harmonic spectrum, by frozen waves, found no imaginary mode at its own wavevectors."]}, "run_times": {"this_property": ["Drawing of randomly displaced supercells: 1 s on 4 vCPUs (AMD EPYC).", "r²SCAN single point, 132 runs: from 10 s (27 atoms, 6 k-points) to 28 s (36 atoms, 2×2×2 k-mesh) on 4 vCPUs (AMD EPYC), summing to 39 min.", "r²SCAN single point, 30 runs (45 atoms): from 6 s (6 k-points) to 17 s (2×2×2 k-mesh) on 16 vCPUs (AMD EPYC), summing to 5.0 min.", "r²SCAN DFPT permittivity and Born charges with their ground state (9 atoms, 49 k-points, further k-points of its own for the field's response): 20 s on 4 vCPUs (AMD EPYC).", "phono3py and FourPhonon, phonon Boltzmann transport with three-phonon scattering and randomly sampled four-phonon processes, after a fit of force constants to given forces (9 atoms, 1,089 three-phonon q-points): 4.0 min on 16 vCPUs (AMD EPYC).", "Together these used 5.0 vCPU-hours."]}}